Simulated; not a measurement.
{"formula": "NaLi2InBr6", "space_group": "R3", "property": "electric field gradients and quadrupole couplings", "method": {"name": "r²SCAN+rVV10", "program": "dft", "known_error": "In our tests on 74 crystals, 83 quadrupole couplings of various elements lay typically 10% from the measured ones, and within 25% four times in five, though small ones can be far off."}, "notes": ["The gradients are for atoms at rest. Vzz is the tensor's principal value of largest size. A coupling is the size of eQVzz/h, for the isotope's tabulated quadrupole moment Q (Stone, IAEA, INDC(NDS)-0833, 2021). A site's number counts its element's sites in the structure's order.", "Spin–orbit coupling is left out, which can move the gradients at and beside In. In our tests it moved some heavy elements' by next to nothing, and Bi's in Bi₂Se₃ by over half.", "The remaining notes are on the crystal's structure and ground state.", "The gap of a halide in r²SCAN+rVV10 is typically 25 to 35% too narrow, by our tests."], "values": {"sites": {"Na": {"Vzz_1e21_V_per_m2": 0.096, "asymmetry": 0.0, "isotope": "23Na", "quadrupole_coupling_size_MHz": 0.24, "highest_NQR_line_MHz": 0.12}, "Li1": {"Vzz_1e21_V_per_m2": 0.01, "asymmetry": 0.0, "isotope": "7Li", "quadrupole_coupling_size_MHz": 0.0093, "highest_NQR_line_MHz": 0.0047}, "Li2": {"Vzz_1e21_V_per_m2": 0.0}, "In": {"Vzz_1e21_V_per_m2": 0.041, "asymmetry": 0.0, "isotope": "115In", "quadrupole_coupling_size_MHz": 0.768, "highest_NQR_line_MHz": 0.128}, "Br1": {"Vzz_1e21_V_per_m2": 26.0, "asymmetry": 0.39, "Vzz_axis": "towards a neighbouring In", "isotope": "79Br", "quadrupole_coupling_size_MHz": 194, "highest_NQR_line_MHz": 99.3}, "Br2": {"Vzz_1e21_V_per_m2": 20.7, "asymmetry": 0.51, "Vzz_axis": "towards a neighbouring In", "isotope": "79Br", "quadrupole_coupling_size_MHz": 154, "highest_NQR_line_MHz": 80.5}}}, "structure": {"cell": {"a": 6.86, "c": 19.002}, "sites": [["Na", "3a", 0, 0, 0], ["Li", "3a", 0, 0, 0.1916], ["Li", "3a", 0, 0, 0.6973], ["In", "3a", 0, 0, 0.5096], ["Br", "9b", 0.0037, 0.341, 0.7695], ["Br", "9b", 0.0403, 0.6945, 0.2651]], "relaxed_in": "r²SCAN+rVV10", "starting_structure": "a calculated one from the Alexandria database"}, "ground_state": {"method": "r²SCAN+rVV10", "program": "dft", "energy_above_hull_meV_per_atom": 20, "magnetic_order": "none"}, "notes_on_the_results": {"notes": ["By Löwdin's projections, Br1's p orbital along the axis of Vzz holds 1.67 electrons, and the two across it 1.93 each on average; Br2's p orbital along the axis of Vzz holds 1.69 electrons, and the two across it 1.92 each on average. These counts move charge from anions to cations, so they compare only between sites with like neighbours, and to about 0.03 electron. In our tests such counts followed large changes of a gradient, but not always those of about 10%.", "At Li2, Vzz is under 0.005 in size, and is counted as zero."]}, "run_times": {"this_property": ["r²SCAN+rVV10 single point with electric field gradients (10 atoms, 196 k-points): 32 s on 4 vCPUs (Intel Xeon).", "r²SCAN+rVV10 single point (10 atoms, 196 k-points): 32 s on 4 vCPUs (Intel Xeon).", "Together these used 4.3 vCPU-minutes."]}}